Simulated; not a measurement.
{"material": "HfSn on AlGaN₂(10-10)", "family": "contacts to nitride semiconductors", "design": {"semiconductor": "AlGaN2", "face": "(10-10)", "contact": "HfSn"}, "name": "HfSn on AlGaN₂(10-10)", "semiconductor": "AlGaN2", "semiconductor_face": "(10-10)", "contact": "HfSn", "contact_structure": "relaxed from COD 2310242", "contact_space_group": "P2_13", "spin": "none, so any magnetic order is left out", "terminating_element": null, "segregated_element": null, "method": "Periodic cells of alternating semiconductor and contact, each with two interfaces and its own orientation of the contact, which takes the strain. The learned potential PET-MAD chose each cell's endings and arrangement. Our DFT code then relaxed all but the semiconductor's middle in r²SCAN (PAW, 480 eV). A barrier joins r²SCAN's Fermi level to the bulk's HSE06 band edges through the electrostatic potential in that middle, with spin–orbit coupling in the valence edge. It is the named face's, and the interface energy is the mean of that face's and the opposite one's. The interface energy is against the bulk semiconductor and the strained contact, whose strain energy is the learned potential's, at the chemical potentials given, which are in the middle of any range that is left free, and against the pure element for any added atoms. That with no reservoir has each cell at the potentials that favour it least, of those that the two crystals allow with the difference between the two mixed elements held as given. A relaxation has settled once its forces are under 0.12 eV/Å and the next step promises under 0.03 eV, or once they are under 0.35 eV/Å and two steps have gained under 0.03 eV.", "check_against_measurements": {"summary": "This method failed its comparison with measurements on such contacts. Against published electron barriers of 13 contacts on GaN and AlN, it was 1.16 eV off (root mean square), though studies of n-type and p-type layers differ by more than that among themselves. Within one study, the difference between two contacts was 1.00 eV off, which is worse than the 0.42 eV of predicting none. AlGaN₂, BN, most compounds and interface energies are unchecked. That comparison came before the search was made to favour stoichiometric faces, and a rerun of most of its cases was still worse than predicting none. The calculated gaps of GaN and AlN are 3.15 and 5.61 eV, against a measured 3.43 (Liu et al., MRS Proceedings) and 6.02 (Physical Review B 82, 075208, 2010). So these values are this method's, and aren't known to be a real contact's.", "properties": {}}, "notes": ["this face is nonpolar, but the ordered crystal's two sides differ, so the barrier is one side's, and is rough, as the potential's slope in the semiconductor's middle is followed in a straight line to the face", "every interface is clean and at 0 K; the search lets the outer 3 to 4 Å of each crystal mix, which for a reactive metal can take up most or all of the contact, as that may be only 11 Å thick", "the search is short and can miss the lowest arrangement, and the barriers have no image lowering or band bending", "the k-mesh is shifted to leave out the zone's centre, so states at a band's very edge aren't sampled; a negative barrier means that the Fermi level lies in the band, and its size is rough", "VASP supplied the band edges' small steps from the k-mesh to the true extrema, and the spin–orbit shift", "the two mixed elements' chemical potentials differ as the energies of formation of AlN and GaN do, or as nearly as the contact allows", "in choosing the cells, any more or less N than a stoichiometric face has was priced at whichever end of the semiconductor's range of chemical potentials favours it least", "AlGaN₂ is an ordered crystal, which stands for the alloy with equal parts"], "caution": "Some of these results are doubtful; see the notes after them.", "electron_barrier_eV": 1.51, "hole_barrier_eV": 2.68, "hse06_band_gap_eV": 4.18, "interface_energy_J_per_m2": 0.37, "interface_energy_with_no_reservoir_J_per_m2": 0.56, "values_are": "means over the cells", "cells_without_a_result": 0, "barrier_standard_error_eV": 0.16, "barrier_standard_error_is": "from the 0.27 eV by which such a contact's cells usually scatter", "chemical_potentials_against_the_elements_eV": {"Al": -2.6, "Ga": -0.65, "N": -0.65, "Hf": -0.36, "Sn": -0.36}, "cells": [{"contact_face": "(100)", "contact_strains_percent": [6.8, -5.7], "area_angstrom2": 64.1, "formula": "Al36Ga40Hf25N78Sn24", "electron_barrier_eV": 1.51, "hole_barrier_eV": 2.67, "interface_energy_J_per_m2": 0.2, "rough_electron_barrier_at_the_opposite_face_eV": 1.27, "k_mesh": [4, 4, 1], "largest_force_eV_per_angstrom": 0.086, "relaxation_settled": true, "thickest_mixed_layer_angstrom": 2.5, "contact_atoms": 49, "contact_atoms_over_3.6_angstrom_from_the_semiconductors": 29, "structure_from_the_learned_potential": {"lattice_angstrom": [[3.145, 5.098, 0.0], [-9.436, 5.098, 0.0], [4.503, -1.668, 44.028]], "species": ["Sn", "Sn", "Hf", "Hf", "Sn", "Sn", "Sn", "Ga", "Sn", "Hf", "Hf", "Hf", "Hf", "N", "Hf", "Ga", "N", "Ga", "N", "N", "Ga", "N", "N", "N", "Al", "Al", "N", "Al", "N", "Al", "N", "N", "N", "Ga", "N", "Ga", "Ga", "Ga", "N", "N", "Al", "Al", "Al", "N", "Al", "N", "N", "N", "N", "N", "Ga", "Ga", "Ga", "Ga", "Al", "N", "Al", "N", "Al", "N", "Al", "N", "Ga", "N", "Ga", "N", "Ga", "N", "Ga", "N", "Al", "N", "Al", "N", "Al", "N", "Al", "N", "Ga", "N", "Ga", "N", "Ga", "N", "Ga", "N", "Al", "N", "Al", "N", "Al", "N", "Al", "N", "Ga", "N", "Ga", "N", "Ga", "N", "Ga", "N", "Al", "N", "Al", "N", "Al", "N", "Al", "N", "Ga", "N", "Ga", "N", "Ga", "N", "Ga", "N", "Al", "N", "Al", "N", "Al", "N", "Al", "N", "Ga", "N", "Ga", "N", "Ga", "N", "Ga", "N", "Al", "Al", "Al", "Al", "N", "N", "N", "N", "N", "N", "Ga", "Ga", "N", "N", "Ga", "Ga", "Al", "Al", "Al", "N", "N", "Al", "N", "N", "N", "N", "N", "Ga", "Ga", "Ga", "N", "Ga", "Hf", "Hf", "Hf", "Sn", "Sn", "Sn", "N", "Sn", "Hf", "Hf", "Sn", "Hf", "Sn", "Sn", "Sn", "Hf", "Hf", "Hf", "Hf", "Sn", "Sn", "Sn", "Sn", "Hf", "Hf", "Hf", "Hf", "Sn", "Sn", "Sn", "Sn", "Hf", "Hf", "Hf", "Hf", "Sn", "Sn"], "cartesian_positions_angstrom": [[-1.705, 4.346, -18.819], [-6.5, 6.977, -18.551], [1.249, 4.367, -18.434], [-3.402, 6.841, -18.324], [-9.168, 5.655, -16.813], [-3.86, 4.076, -16.79], [-0.588, 6.229, -16.732], [1.864, 2.933, -16.003], [-4.052, 8.479, -15.959], [1.54, 5.878, -14.476], [-4.671, 5.676, -14.495], [-1.596, 4.824, -14.38], [-7.823, 5.69, -14.28], [-1.583, 2.796, -14.041], [-6.184, 8.136, -13.403], [-3.032, 7.786, -13.294], [-0.019, 5.387, -13.196], [-3.538, 2.691, -13.204], [-3.127, 5.465, -13.196], [-0.076, 0.171, -13.174], [0.297, 2.907, -13.185], [-6.175, 5.907, -13.104], [-3.133, 8.34, -11.399], [-3.17, 3.166, -11.363], [-6.26, 5.149, -11.343], [-3.146, 5.06, -11.322], [-6.284, 8.301, -11.328], [-0.009, 5.079, -11.293], [-0.0, 3.194, -11.307], [-6.305, 10.185, -11.267], [-7.855, 5.675, -10.456], [-1.587, 5.668, -10.45], [-4.694, 5.679, -10.443], [-4.683, 7.638, -10.451], [1.559, 5.669, -10.438], [-1.593, 2.523, -10.454], [-1.595, 7.634, -10.424], [-7.858, 7.626, -10.409], [-4.709, 8.301, -8.647], [-1.58, 3.2, -8.648], [-7.855, 5.095, -8.609], [-4.713, 5.101, -8.607], [-1.579, 5.092, -8.606], [-4.725, 3.208, -8.633], [1.568, 5.097, -8.596], [1.574, 3.205, -8.623], [0.003, 0.577, -7.728], [-6.287, 5.679, -7.725], [-0.006, 5.674, -7.722], [-3.145, 5.676, -7.718], [-6.283, 7.642, -7.712], [-3.148, 2.541, -7.713], [-0.006, 2.542, -7.712], [-3.145, 7.639, -7.706], [-3.145, 5.104, -5.889], [-3.146, 3.21, -5.912], [-0.001, 5.105, -5.89], [-0.002, 3.211, -5.911], [-6.29, 5.107, -5.892], [-3.146, 8.311, -5.908], [0.002, 0.008, -5.892], [-6.289, 8.31, -5.91], [-4.718, 2.55, -4.994], [-1.573, 5.681, -4.994], [-1.573, 2.55, -4.994], [1.573, 5.681, -4.994], [-4.718, 7.647, -4.994], [-4.718, 5.681, -4.994], [1.573, 2.55, -4.994], [-7.864, 5.681, -4.994], [-1.573, 5.109, -3.178], [-1.573, 3.217, -3.178], [1.573, 5.109, -3.178], [1.573, 3.217, -3.178], [-4.718, 5.109, -3.178], [-4.718, 3.217, -3.178], [-7.864, 5.109, -3.178], [-4.718, 8.314, -3.178], [-3.145, 2.55, -2.27], [0.0, 5.681, -2.27], [0.0, 2.55, -2.27], [0.0, 0.584, -2.27], [-3.145, 7.647, -2.27], [-3.145, 5.681, -2.27], [-6.291, 7.647, -2.27], [-6.291, 5.681, -2.27], [0.0, 5.109, -0.454], [0.0, 3.217, -0.454], [0.0, 0.012, -0.454], [-6.291, 8.314, -0.454], [-3.145, 5.109, -0.454], [-3.145, 3.217, -0.454], [-6.291, 5.109, -0.454], [-3.145, 8.314, -0.454], [-1.573, 2.55, 0.454], [1.573, 5.681, 0.454], [1.573, 2.55, 0.454], [-7.864, 5.681, 0.454], [-4.718, 2.55, 0.454], [-1.573, 5.681, 0.454], [-4.718, 7.647, 0.454], [-4.718, 5.681, 0.454], [1.573, 5.109, 2.27], [1.573, 3.217, 2.27], [-7.864, 5.109, 2.27], [-4.718, 8.314, 2.27], [-1.573, 5.109, 2.27], [-1.573, 3.217, 2.27], [-4.718, 5.109, 2.27], [-4.718, 3.217, 2.27], [0.0, 2.55, 3.178], [0.0, 0.584, 3.178], [-6.291, 7.647, 3.178], [-6.291, 5.681, 3.178], [-3.145, 2.55, 3.178], [0.0, 5.681, 3.178], [-3.145, 7.647, 3.178], [-3.145, 5.681, 3.178], [0.0, 0.012, 4.994], [-6.291, 8.314, 4.994], [-6.291, 5.109, 4.994], [-3.145, 8.314, 4.994], [0.0, 5.109, 4.994], [0.0, 3.217, 4.994], [-3.145, 5.109, 4.994], [-3.145, 3.217, 4.994], [1.572, 2.556, 5.901], [-7.869, 5.691, 5.901], [-4.72, 7.65, 5.886], [-4.718, 5.687, 5.893], [-1.57, 2.552, 5.898], [1.57, 5.683, 5.913], [-4.716, 2.548, 5.889], [-1.568, 5.682, 5.907], [-4.716, 5.105, 7.682], [-7.874, 5.118, 7.695], [-1.561, 5.106, 7.705], [1.567, 5.106, 7.712], [-4.709, 3.212, 7.724], [-4.723, 8.324, 7.714], [-1.564, 3.212, 7.744], [1.57, 3.213, 7.753], [-6.293, 5.694, 8.577], [-3.143, 5.683, 8.583], [-3.141, 2.538, 8.62], [-3.153, 7.643, 8.588], [-0.017, 0.588, 8.635], [0.01, 5.671, 8.653], [-0.001, 2.552, 8.653], [-6.274, 7.65, 8.623], [-6.296, 5.122, 10.344], [-3.126, 5.126, 10.364], [-6.312, 10.197, 10.408], [-3.159, 8.345, 10.401], [-3.125, 3.23, 10.468], [-0.011, 5.114, 10.461], [-0.008, 3.217, 10.547], [-6.245, 8.314, 10.481], [-7.871, 5.72, 11.225], [-4.725, 5.692, 11.216], [-1.586, 5.771, 11.237], [-1.606, 7.715, 11.339], [-7.812, 7.703, 11.389], [-1.602, 2.562, 11.437], [1.571, 5.657, 11.432], [-4.644, 7.711, 11.491], [-4.588, 5.316, 13.221], [-8.07, 5.454, 13.252], [1.422, 5.59, 13.556], [-1.636, 5.578, 13.467], [-3.194, 2.938, 14.073], [-0.097, 3.043, 14.286], [-6.345, 4.81, 14.08], [-6.48, 8.089, 14.016], [-3.431, 7.869, 14.401], [-6.272, 5.8, 15.991], [0.196, 0.557, 16.024], [-1.785, 2.557, 16.779], [-4.817, 3.181, 16.702], [-0.453, 5.335, 17.168], [-4.854, 8.204, 17.093], [-3.303, 5.702, 17.032], [1.492, 3.267, 16.988], [-3.618, 2.892, 19.312], [-8.406, 5.475, 18.816], [-5.488, 5.369, 18.933], [-0.513, 2.889, 19.366], [-2.098, 5.536, 19.933], [-6.79, 8.179, 19.82], [-3.72, 7.924, 19.908], [1.038, 5.492, 19.954], [-1.782, 3.322, 21.957], [-6.391, 5.94, 21.678], [-4.756, 3.4, 22.017], [0.148, 0.889, 21.723], [-0.178, 5.761, 22.759], [-4.804, 8.335, 22.667], [-3.26, 5.912, 22.768], [1.497, 3.47, 22.663], [-3.72, 2.756, 24.751], [-8.489, 5.394, 24.551], [-5.541, 5.17, 24.478], [-0.811, 2.649, 24.667]]}, "structure_relaxed_in_r2scan": {"lattice_angstrom": [[3.145, 5.098, 0.0], [-9.436, 5.098, 0.0], [4.613, -1.536, 44.04]], "species": ["Sn", "Sn", "Hf", "Hf", "Sn", "Sn", "Sn", "Ga", "Sn", "Hf", "Hf", "Hf", "Hf", "N", "Hf", "Ga", "N", "Ga", "N", "N", "Ga", "N", "N", "N", "Al", "Al", "N", "Al", "N", "Al", "N", "N", "N", "Ga", "N", "Ga", "Ga", "Ga", "N", "N", "Al", "Al", "Al", "N", "Al", "N", "N", "N", "N", "N", "Ga", "Ga", "Ga", "Ga", "Al", "N", "Al", "N", "Al", "N", "Al", "N", "Ga", "N", "Ga", "N", "Ga", "N", "Ga", "N", "Al", "N", "Al", "N", "Al", "N", "Al", "N", "Ga", "N", "Ga", "N", "Ga", "N", "Ga", "N", "Al", "N", "Al", "N", "Al", "N", "Al", "N", "Ga", "N", "Ga", "N", "Ga", "N", "Ga", "N", "Al", "N", "Al", "N", "Al", "N", "Al", "N", "Ga", "N", "Ga", "N", "Ga", "N", "Ga", "N", "Al", "N", "Al", "N", "Al", "N", "Al", "N", "Ga", "N", "Ga", "N", "Ga", "N", "Ga", "N", "Al", "Al", "Al", "Al", "N", "N", "N", "N", "N", "N", "Ga", "Ga", "N", "N", "Ga", "Ga", "Al", "Al", "Al", "N", "N", "Al", "N", "N", "N", "N", "N", "Ga", "Ga", "Ga", "N", "Ga", "Hf", "Hf", "Hf", "Sn", "Sn", "Sn", "N", "Sn", "Hf", "Hf", "Sn", "Hf", "Sn", "Sn", "Sn", "Hf", "Hf", "Hf", "Hf", "Sn", "Sn", "Sn", "Sn", "Hf", "Hf", "Hf", "Hf", "Sn", "Sn", "Sn", "Sn", "Hf", "Hf", "Hf", "Hf", "Sn", "Sn"], "cartesian_positions_angstrom": [[-1.7, 4.313, -18.738], [-6.608, 6.905, -18.503], [1.21, 4.327, -18.419], [-3.505, 6.667, -18.298], [-9.172, 5.507, -16.744], [-3.698, 4.085, -16.674], [-0.588, 6.24, -16.703], [1.79, 2.853, -15.982], [-4.074, 8.348, -15.85], [1.528, 5.834, -14.432], [-4.658, 5.649, -14.451], [-1.578, 4.821, -14.333], [-7.788, 5.59, -14.216], [-1.534, 2.8, -14.03], [-6.336, 8.121, -13.481], [-2.937, 7.776, -13.282], [-0.082, 5.625, -13.132], [-3.49, 2.639, -13.198], [-3.076, 5.63, -13.164], [-0.08, 0.236, -13.143], [0.326, 2.807, -13.198], [-6.139, 5.858, -13.072], [-3.139, 8.345, -11.39], [-3.16, 3.217, -11.349], [-6.26, 5.148, -11.328], [-3.142, 5.106, -11.328], [-6.296, 8.313, -11.348], [-0.009, 5.117, -11.303], [0.008, 3.23, -11.32], [-6.307, 10.189, -11.27], [-7.858, 5.687, -10.436], [-1.582, 5.698, -10.424], [-4.695, 5.698, -10.421], [-4.705, 7.654, -10.479], [1.563, 5.697, -10.421], [-1.581, 2.555, -10.471], [-1.586, 7.662, -10.432], [-7.854, 7.644, -10.431], [-4.711, 8.31, -8.644], [-1.575, 3.213, -8.638], [-7.858, 5.105, -8.616], [-4.712, 5.116, -8.611], [-1.577, 5.107, -8.612], [-4.722, 3.221, -8.62], [1.569, 5.111, -8.606], [1.575, 3.216, -8.618], [0.003, 0.586, -7.717], [-6.289, 5.687, -7.716], [-0.004, 5.685, -7.712], [-3.144, 5.686, -7.707], [-6.284, 7.65, -7.721], [-3.144, 2.551, -7.72], [-0.003, 2.551, -7.72], [-3.148, 7.648, -7.715], [-3.145, 5.107, -5.894], [-3.145, 3.212, -5.904], [-0.001, 5.107, -5.896], [-0.001, 3.212, -5.904], [-6.291, 5.109, -5.898], [-3.146, 8.312, -5.903], [0.001, 0.01, -5.898], [-6.289, 8.31, -5.905], [-4.718, 2.55, -4.994], [-1.573, 5.681, -4.994], [-1.573, 2.55, -4.994], [1.573, 5.681, -4.994], [-4.718, 7.647, -4.994], [-4.718, 5.681, -4.994], [1.573, 2.55, -4.994], [-7.864, 5.681, -4.994], [-1.573, 5.109, -3.178], [-1.573, 3.217, -3.178], [1.573, 5.109, -3.178], [1.573, 3.217, -3.178], [-4.718, 5.109, -3.178], [-4.718, 3.217, -3.178], [-7.864, 5.109, -3.178], [-4.718, 8.314, -3.178], [-3.145, 2.55, -2.27], [0.0, 5.681, -2.27], [0.0, 2.55, -2.27], [0.0, 0.584, -2.27], [-3.145, 7.647, -2.27], [-3.145, 5.681, -2.27], [-6.291, 7.647, -2.27], [-6.291, 5.681, -2.27], [0.0, 5.109, -0.454], [0.0, 3.217, -0.454], [0.0, 0.012, -0.454], [-6.291, 8.314, -0.454], [-3.145, 5.109, -0.454], [-3.145, 3.217, -0.454], [-6.291, 5.109, -0.454], [-3.145, 8.314, -0.454], [-1.573, 2.55, 0.454], [1.573, 5.681, 0.454], [1.573, 2.55, 0.454], [-7.864, 5.681, 0.454], [-4.718, 2.55, 0.454], [-1.573, 5.681, 0.454], [-4.718, 7.647, 0.454], [-4.718, 5.681, 0.454], [1.573, 5.109, 2.27], [1.573, 3.217, 2.27], [-7.864, 5.109, 2.27], [-4.718, 8.314, 2.27], [-1.573, 5.109, 2.27], [-1.573, 3.217, 2.27], [-4.718, 5.109, 2.27], [-4.718, 3.217, 2.27], [0.0, 2.55, 3.178], [0.0, 0.584, 3.178], [-6.291, 7.647, 3.178], [-6.291, 5.681, 3.178], [-3.145, 2.55, 3.178], [0.0, 5.681, 3.178], [-3.145, 7.647, 3.178], [-3.145, 5.681, 3.178], [0.0, 0.012, 4.994], [-6.291, 8.314, 4.994], [-6.291, 5.109, 4.994], [-3.145, 8.314, 4.994], [0.0, 5.109, 4.994], [0.0, 3.217, 4.994], [-3.145, 5.109, 4.994], [-3.145, 3.217, 4.994], [1.571, 2.554, 5.912], [-7.868, 5.69, 5.89], [-4.72, 7.647, 5.895], [-4.718, 5.686, 5.883], [-1.57, 2.551, 5.91], [1.571, 5.683, 5.901], [-4.716, 2.547, 5.899], [-1.569, 5.682, 5.896], [-4.716, 5.102, 7.686], [-7.875, 5.113, 7.696], [-1.564, 5.105, 7.707], [1.565, 5.103, 7.712], [-4.708, 3.207, 7.718], [-4.722, 8.318, 7.706], [-1.562, 3.209, 7.739], [1.57, 3.208, 7.747], [-6.293, 5.689, 8.559], [-3.144, 5.686, 8.57], [-3.141, 2.539, 8.64], [-3.152, 7.643, 8.607], [-0.017, 0.585, 8.612], [0.006, 5.673, 8.632], [-0.0, 2.547, 8.672], [-6.271, 7.641, 8.638], [-6.303, 5.113, 10.347], [-3.124, 5.13, 10.371], [-6.318, 10.177, 10.405], [-3.157, 8.335, 10.402], [-3.12, 3.236, 10.458], [-0.022, 5.11, 10.459], [0.002, 3.212, 10.536], [-6.24, 8.297, 10.465], [-7.881, 5.697, 11.203], [-4.732, 5.687, 11.198], [-1.585, 5.772, 11.236], [-1.601, 7.726, 11.362], [-7.799, 7.669, 11.396], [-1.596, 2.567, 11.461], [1.565, 5.651, 11.376], [-4.632, 7.7, 11.533], [-4.602, 5.226, 13.186], [-8.064, 5.404, 13.247], [1.448, 5.604, 13.471], [-1.641, 5.63, 13.509], [-3.101, 2.958, 14.095], [-0.084, 3.071, 14.322], [-6.361, 4.732, 14.064], [-6.539, 8.065, 13.979], [-3.562, 7.796, 14.432], [-6.243, 5.808, 15.939], [0.265, 0.576, 15.99], [-1.705, 2.505, 16.811], [-4.808, 3.178, 16.623], [-0.491, 5.378, 17.26], [-4.886, 8.235, 17.164], [-3.318, 5.729, 17.151], [1.475, 3.347, 17.018], [-3.634, 3.034, 19.261], [-8.477, 5.564, 18.803], [-5.544, 5.442, 18.959], [-0.515, 3.032, 19.382], [-2.082, 5.689, 20.031], [-6.875, 8.276, 19.884], [-3.783, 8.031, 19.96], [1.007, 5.651, 20.026], [-1.799, 3.351, 21.95], [-6.392, 6.033, 21.706], [-4.734, 3.486, 22.005], [0.13, 0.929, 21.758], [-0.144, 5.76, 22.882], [-4.77, 8.417, 22.735], [-3.195, 5.983, 22.848], [1.514, 3.484, 22.778], [-3.716, 2.823, 24.741], [-8.433, 5.517, 24.556], [-5.492, 5.252, 24.486], [-0.824, 2.64, 24.706]]}}, {"contact_face": "(100)", "contact_strains_percent": [6.8, -5.7], "area_angstrom2": 64.1, "formula": "Al36Ga39Hf20N76Sn18", "electron_barrier_eV": 1.68, "hole_barrier_eV": 2.5, "interface_energy_J_per_m2": 0.39, "rough_electron_barrier_at_the_opposite_face_eV": 1.7, "k_mesh": [4, 4, 1], "largest_force_eV_per_angstrom": 0.095, "relaxation_settled": true, "thickest_mixed_layer_angstrom": 2.1, "contact_atoms": 38, "contact_atoms_over_3.6_angstrom_from_the_semiconductors": 19, "structure_from_the_learned_potential": {"lattice_angstrom": [[-3.145, 5.098, 0.0], [-9.436, -5.098, 0.0], [-1.954, 0.816, 39.742]], "species": ["Sn", "Sn", "Hf", "Hf", "Sn", "Sn", "Sn", "Hf", "Ga", "Sn", "Hf", "Hf", "Hf", "Hf", "Hf", "Ga", "N", "N", "N", "Ga", "N", "Ga", "N", "Al", "Al", "N", "N", "Al", "N", "Al", "N", "N", "N", "N", "Ga", "Ga", "Ga", "Ga", "Al", "N", "Al", "Al", "Al", "N", "N", "N", "N", "N", "N", "N", "Ga", "Ga", "Ga", "Ga", "Al", "N", "Al", "N", "Al", "N", "Al", "N", "Ga", "N", "Ga", "N", "Ga", "N", "Ga", "N", "Al", "N", "Al", "N", "Al", "N", "Al", "N", "Ga", "N", "Ga", "N", "Ga", "N", "Ga", "N", "Al", "N", "Al", "N", "Al", "N", "Al", "N", "Ga", "N", "Ga", "N", "Ga", "N", "Ga", "N", "Al", "N", "Al", "N", "Al", "N", "Al", "N", "Ga", "N", "Ga", "N", "Ga", "N", "Ga", "N", "Al", "N", "Al", "N", "Al", "N", "Al", "N", "Ga", "N", "Ga", "N", "Ga", "N", "Ga", "N", "Al", "Al", "Al", "Al", "N", "N", "N", "N", "N", "N", "Ga", "Ga", "N", "N", "Ga", "Ga", "Al", "N", "Al", "N", "Al", "Al", "N", "N", "N", "N", "N", "Ga", "N", "Ga", "Ga", "Hf", "Hf", "Sn", "Hf", "Sn", "Sn", "Sn", "Hf", "Hf", "Sn", "Hf", "Sn", "Sn", "Sn", "Hf", "Hf", "Hf", "Hf", "Sn", "Sn", "Sn", "Sn", "Hf", "Hf"], "cartesian_positions_angstrom": [[-5.461, 1.872, -18.198], [-10.213, -0.98, -18.192], [-7.856, -2.83, -18.085], [-3.192, -0.343, -17.726], [-0.458, 0.598, -17.005], [-8.53, 1.027, -16.85], [-5.966, -1.048, -16.786], [-3.072, 2.686, -16.727], [-10.044, -1.924, -15.568], [-5.542, 3.068, -15.302], [-10.935, 0.797, -14.554], [-4.739, 0.252, -14.427], [-1.601, 0.556, -14.403], [-7.885, -0.455, -14.377], [-3.088, 2.989, -13.408], [-6.096, -2.448, -13.239], [-9.319, -4.91, -13.229], [-9.383, 0.54, -13.216], [-6.386, 0.441, -13.154], [-9.632, -2.422, -13.147], [-3.245, 0.791, -13.126], [-6.732, 2.458, -13.104], [-6.29, 3.216, -11.375], [-3.162, 0.03, -11.36], [-9.424, 0.028, -11.357], [-3.149, 3.203, -11.343], [-6.28, -1.927, -11.328], [-6.297, -0.049, -11.313], [-9.433, -1.878, -11.316], [-3.124, 5.09, -11.304], [-1.57, 0.575, -10.472], [-10.999, 0.577, -10.455], [-7.859, 0.573, -10.44], [-4.728, 0.567, -10.446], [-4.739, 2.522, -10.452], [-7.849, -2.562, -10.435], [-1.573, 2.531, -10.417], [-7.861, 2.537, -10.398], [-1.575, -0.004, -8.619], [-4.724, 3.201, -8.651], [-7.863, -0.003, -8.607], [-11.003, 0.004, -8.612], [-4.719, 0.004, -8.607], [-7.863, -1.896, -8.629], [-11.011, -1.891, -8.63], [-4.714, -1.887, -8.612], [-9.438, -4.522, -7.73], [-3.142, 0.58, -7.727], [-9.436, 0.578, -7.72], [-6.292, 0.579, -7.718], [-3.151, 2.544, -7.715], [-9.436, -2.557, -7.71], [-6.292, -2.556, -7.704], [-6.287, 2.541, -7.705], [-6.29, 0.008, -5.89], [-6.292, -1.885, -5.905], [-3.144, 0.009, -5.892], [-6.289, 3.214, -5.907], [-9.436, -5.09, -5.894], [-3.147, 3.211, -5.912], [-9.436, 0.007, -5.89], [-9.437, -1.887, -5.909], [-7.864, -2.548, -4.994], [-11.009, 0.584, -4.994], [-4.718, -2.548, -4.994], [-7.864, 0.584, -4.994], [-4.718, 2.55, -4.994], [-4.718, 0.584, -4.994], [-11.009, -2.548, -4.994], [-1.573, 0.584, -4.994], [-4.718, 0.012, -3.178], [-4.718, -1.881, -3.178], [-1.573, 0.012, -3.178], [-4.718, 3.217, -3.178], [-11.009, 0.012, -3.178], [-11.009, -1.881, -3.178], [-7.864, 0.012, -3.178], [-7.864, -1.881, -3.178], [-6.291, -2.548, -2.27], [-9.436, 0.584, -2.27], [-6.291, 2.55, -2.27], [-6.291, 0.584, -2.27], [-3.145, 2.55, -2.27], [-3.145, 0.584, -2.27], [-9.436, -2.548, -2.27], [-9.436, -4.514, -2.27], [-3.145, 0.012, -0.454], [-6.291, 3.217, -0.454], [-9.436, -5.086, -0.454], [-3.145, 3.217, -0.454], [-9.436, 0.012, -0.454], [-9.436, -1.881, -0.454], [-6.291, 0.012, -0.454], [-6.291, -1.881, -0.454], [-4.718, -2.548, 0.454], [-7.864, 0.584, 0.454], [-4.718, 2.55, 0.454], [-4.718, 0.584, 0.454], [-11.009, -2.548, 0.454], [-1.573, 0.584, 0.454], [-7.864, -2.548, 0.454], [-11.009, 0.584, 0.454], [-1.573, 0.012, 2.27], [-4.718, 3.217, 2.27], [-11.009, 0.012, 2.27], [-11.009, -1.881, 2.27], [-7.864, 0.012, 2.27], [-7.864, -1.881, 2.27], [-4.718, 0.012, 2.27], [-4.718, -1.881, 2.27], [-6.291, 2.55, 3.178], [-6.291, 0.584, 3.178], [-3.145, 2.55, 3.178], [-3.145, 0.584, 3.178], [-9.436, -2.548, 3.178], [-9.436, -4.514, 3.178], [-6.291, -2.548, 3.178], [-9.436, 0.584, 3.178], [-9.436, -5.086, 4.994], [-3.145, 3.217, 4.994], [-9.436, 0.012, 4.994], [-9.436, -1.881, 4.994], [-6.291, 0.012, 4.994], [-6.291, -1.881, 4.994], [-3.145, 0.012, 4.994], [-6.291, 3.217, 4.994], [-4.719, 2.554, 5.898], [-4.714, 0.588, 5.906], [-11.011, -2.549, 5.89], [-1.573, 0.584, 5.913], [-7.862, -2.549, 5.881], [-11.015, 0.585, 5.903], [-4.714, -2.544, 5.893], [-7.865, 0.592, 5.901], [-11.02, 0.003, 7.701], [-7.862, 0.016, 7.701], [-4.711, 0.012, 7.705], [-1.574, 0.01, 7.716], [-7.854, -1.878, 7.706], [-11.018, -1.89, 7.727], [-4.704, -1.881, 7.737], [-4.722, 3.215, 7.743], [-9.457, 0.582, 8.596], [-6.278, 0.591, 8.6], [-9.423, -2.554, 8.579], [-6.291, -2.561, 8.584], [-9.444, -4.518, 8.643], [-3.141, 0.584, 8.643], [-3.151, 2.549, 8.625], [-6.286, 2.543, 8.641], [-9.436, 0.016, 10.401], [-9.408, -1.881, 10.393], [-6.304, 0.057, 10.409], [-6.291, -1.85, 10.418], [-3.151, 5.129, 10.448], [-3.16, 0.023, 10.441], [-3.142, 3.24, 10.48], [-6.263, 3.223, 10.532], [-7.876, 0.626, 11.176], [-4.733, 0.634, 11.298], [-11.016, 0.614, 11.342], [-10.978, -2.486, 11.302], [-1.6, 0.604, 11.375], [-7.852, -2.456, 11.395], [-4.662, 2.568, 11.481], [-7.922, 2.547, 11.6], [-11.114, 0.588, 13.434], [-4.574, -0.22, 13.421], [-1.752, 0.542, 13.439], [-9.623, -1.996, 13.56], [-3.73, 2.94, 14.29], [-8.308, 0.801, 14.404], [-6.762, -1.781, 14.506], [-5.473, 0.811, 15.987], [-9.485, -4.69, 16.109], [-10.331, -1.639, 16.202], [-4.57, -2.15, 16.334], [-2.897, 1.487, 17.303], [-7.706, -0.809, 17.244], [-6.95, -3.747, 17.193], [-1.994, -1.424, 17.341], [-11.705, -1.033, 18.724], [-6.911, 1.548, 18.793], [-9.307, -3.044, 18.953], [-4.671, -0.503, 18.961], [-9.282, 0.302, 19.838], [-4.372, 2.566, 20.089], [-2.045, 0.382, 20.098], [-6.963, -1.657, 20.359]]}, "structure_relaxed_in_r2scan": {"lattice_angstrom": [[-3.145, 5.098, 0.0], [-9.436, -5.098, 0.0], [-1.843, 0.746, 39.728]], "species": ["Sn", "Sn", "Hf", "Hf", "Sn", "Sn", "Sn", "Hf", "Ga", "Sn", "Hf", "Hf", "Hf", "Hf", "Hf", "Ga", "N", "N", "N", "Ga", "N", "Ga", "N", "Al", "Al", "N", "N", "Al", "N", "Al", "N", "N", "N", "N", "Ga", "Ga", "Ga", "Ga", "Al", "N", "Al", "Al", "Al", "N", "N", "N", "N", "N", "N", "N", "Ga", "Ga", "Ga", "Ga", "Al", "N", "Al", "N", "Al", "N", "Al", "N", "Ga", "N", "Ga", "N", "Ga", "N", "Ga", "N", "Al", "N", "Al", "N", "Al", "N", "Al", "N", "Ga", "N", "Ga", "N", "Ga", "N", "Ga", "N", "Al", "N", "Al", "N", "Al", "N", "Al", "N", "Ga", "N", "Ga", "N", "Ga", "N", "Ga", "N", "Al", "N", "Al", "N", "Al", "N", "Al", "N", "Ga", "N", "Ga", "N", "Ga", "N", "Ga", "N", "Al", "N", "Al", "N", "Al", "N", "Al", "N", "Ga", "N", "Ga", "N", "Ga", "N", "Ga", "N", "Al", "Al", "Al", "Al", "N", "N", "N", "N", "N", "N", "Ga", "Ga", "N", "N", "Ga", "Ga", "Al", "N", "Al", "N", "Al", "Al", "N", "N", "N", "N", "N", "Ga", "N", "Ga", "Ga", "Hf", "Hf", "Sn", "Hf", "Sn", "Sn", "Sn", "Hf", "Hf", "Sn", "Hf", "Sn", "Sn", "Sn", "Hf", "Hf", "Hf", "Hf", "Sn", "Sn", "Sn", "Sn", "Hf", "Hf"], "cartesian_positions_angstrom": [[-5.572, 1.786, -18.189], [-10.393, -1.06, -18.23], [-7.912, -2.779, -17.957], [-3.224, -0.354, -17.695], [-0.486, 0.567, -16.976], [-8.543, 0.8, -16.91], [-5.907, -1.196, -16.649], [-3.146, 2.589, -16.681], [-10.097, -1.9, -15.57], [-5.574, 3.158, -15.252], [-10.863, 0.845, -14.533], [-4.747, 0.442, -14.456], [-1.651, 0.634, -14.369], [-7.858, -0.587, -14.353], [-3.028, 3.118, -13.479], [-6.053, -2.464, -13.211], [-9.314, -4.81, -13.22], [-9.349, 0.512, -13.191], [-6.377, 0.426, -13.144], [-9.612, -2.441, -13.12], [-3.258, 0.833, -13.104], [-6.752, 2.415, -13.106], [-6.294, 3.226, -11.364], [-3.167, 0.04, -11.375], [-9.412, 0.028, -11.355], [-3.146, 3.244, -11.368], [-6.276, -1.914, -11.297], [-6.291, -0.04, -11.319], [-9.429, -1.874, -11.283], [-3.124, 5.124, -11.31], [-1.576, 0.596, -10.461], [-10.991, 0.591, -10.438], [-7.85, 0.585, -10.42], [-4.724, 0.588, -10.434], [-4.725, 2.546, -10.486], [-7.844, -2.551, -10.43], [-1.594, 2.552, -10.442], [-7.849, 2.548, -10.401], [-1.575, 0.007, -8.637], [-4.718, 3.21, -8.647], [-7.86, 0.005, -8.614], [-11.002, 0.009, -8.622], [-4.716, 0.016, -8.62], [-7.861, -1.889, -8.606], [-11.014, -1.885, -8.621], [-4.712, -1.878, -8.595], [-9.438, -4.515, -7.724], [-3.14, 0.588, -7.719], [-9.434, 0.584, -7.711], [-6.287, 0.587, -7.709], [-3.151, 2.551, -7.723], [-9.439, -2.551, -7.718], [-6.289, -2.55, -7.707], [-6.28, 2.55, -7.715], [-6.29, 0.01, -5.899], [-6.291, -1.884, -5.892], [-3.144, 0.011, -5.904], [-6.288, 3.214, -5.898], [-9.437, -5.088, -5.905], [-3.147, 3.212, -5.902], [-9.436, 0.007, -5.899], [-9.438, -1.888, -5.899], [-7.864, -2.548, -4.994], [-11.009, 0.584, -4.994], [-4.718, -2.548, -4.994], [-7.864, 0.584, -4.994], [-4.718, 2.55, -4.994], [-4.718, 0.584, -4.994], [-11.009, -2.548, -4.994], [-1.573, 0.584, -4.994], [-4.718, 0.012, -3.178], [-4.718, -1.881, -3.178], [-1.573, 0.012, -3.178], [-4.718, 3.217, -3.178], [-11.009, 0.012, -3.178], [-11.009, -1.881, -3.178], [-7.864, 0.012, -3.178], [-7.864, -1.881, -3.178], [-6.291, -2.548, -2.27], [-9.436, 0.584, -2.27], [-6.291, 2.55, -2.27], [-6.291, 0.584, -2.27], [-3.145, 2.55, -2.27], [-3.145, 0.584, -2.27], [-9.436, -2.548, -2.27], [-9.436, -4.514, -2.27], [-3.145, 0.012, -0.454], [-6.291, 3.217, -0.454], [-9.436, -5.086, -0.454], [-3.145, 3.217, -0.454], [-9.436, 0.012, -0.454], [-9.436, -1.881, -0.454], [-6.291, 0.012, -0.454], [-6.291, -1.881, -0.454], [-4.718, -2.548, 0.454], [-7.864, 0.584, 0.454], [-4.718, 2.55, 0.454], [-4.718, 0.584, 0.454], [-11.009, -2.548, 0.454], [-1.573, 0.584, 0.454], [-7.864, -2.548, 0.454], [-11.009, 0.584, 0.454], [-1.573, 0.012, 2.27], [-4.718, 3.217, 2.27], [-11.009, 0.012, 2.27], [-11.009, -1.881, 2.27], [-7.864, 0.012, 2.27], [-7.864, -1.881, 2.27], [-4.718, 0.012, 2.27], [-4.718, -1.881, 2.27], [-6.291, 2.55, 3.178], [-6.291, 0.584, 3.178], [-3.145, 2.55, 3.178], [-3.145, 0.584, 3.178], [-9.436, -2.548, 3.178], [-9.436, -4.514, 3.178], [-6.291, -2.548, 3.178], [-9.436, 0.584, 3.178], [-9.436, -5.086, 4.994], [-3.145, 3.217, 4.994], [-9.436, 0.012, 4.994], [-9.436, -1.881, 4.994], [-6.291, 0.012, 4.994], [-6.291, -1.881, 4.994], [-3.145, 0.012, 4.994], [-6.291, 3.217, 4.994], [-4.719, 2.555, 5.911], [-4.714, 0.592, 5.895], [-11.011, -2.547, 5.902], [-1.573, 0.588, 5.901], [-7.862, -2.547, 5.891], [-11.014, 0.59, 5.89], [-4.714, -2.542, 5.907], [-7.864, 0.596, 5.889], [-11.02, 0.014, 7.705], [-7.865, 0.03, 7.707], [-4.71, 0.024, 7.713], [-1.573, 0.021, 7.722], [-7.852, -1.866, 7.691], [-11.014, -1.881, 7.718], [-4.702, -1.872, 7.729], [-4.717, 3.223, 7.735], [-9.458, 0.604, 8.58], [-6.28, 0.606, 8.584], [-9.414, -2.538, 8.594], [-6.292, -2.545, 8.6], [-9.44, -4.501, 8.624], [-3.14, 0.599, 8.63], [-3.146, 2.562, 8.645], [-6.283, 2.557, 8.659], [-9.447, 0.049, 10.412], [-9.386, -1.845, 10.376], [-6.305, 0.078, 10.415], [-6.279, -1.833, 10.406], [-3.143, 5.152, 10.455], [-3.164, 0.043, 10.453], [-3.128, 3.259, 10.471], [-6.263, 3.245, 10.508], [-7.881, 0.678, 11.146], [-4.738, 0.652, 11.285], [-11.02, 0.647, 11.334], [-10.954, -2.465, 11.307], [-1.593, 0.629, 11.35], [-7.833, -2.411, 11.452], [-4.664, 2.598, 11.488], [-7.921, 2.58, 11.6], [-11.138, 0.639, 13.45], [-4.53, -0.244, 13.445], [-1.728, 0.583, 13.423], [-9.659, -1.949, 13.54], [-3.91, 2.874, 14.287], [-8.351, 0.764, 14.438], [-6.756, -1.784, 14.482], [-5.504, 0.756, 16.055], [-9.469, -4.882, 16.067], [-10.246, -1.797, 16.213], [-4.645, -2.205, 16.387], [-2.904, 1.438, 17.21], [-7.733, -0.888, 17.242], [-6.998, -3.868, 17.214], [-2.065, -1.46, 17.344], [-11.725, -1.145, 18.679], [-6.958, 1.433, 18.79], [-9.256, -3.144, 19.049], [-4.68, -0.56, 18.992], [-9.304, 0.161, 19.841], [-4.396, 2.46, 20.047], [-2.08, 0.339, 20.07], [-6.944, -1.721, 20.412]]}}, {"contact_face": "(100)", "contact_strains_percent": [6.8, -5.7], "area_angstrom2": 64.1, "formula": "Al32Ga35Hf27N68Sn25", "electron_barrier_eV": 1.32, "hole_barrier_eV": 2.86, "interface_energy_J_per_m2": 0.53, "rough_electron_barrier_at_the_opposite_face_eV": 1.41, "k_mesh": [4, 4, 1], "largest_force_eV_per_angstrom": 0.108, "relaxation_settled": true, "thickest_mixed_layer_angstrom": 1.7, "contact_atoms": 52, "contact_atoms_over_3.6_angstrom_from_the_semiconductors": 34, "structure_from_the_learned_potential": {"lattice_angstrom": [[3.145, 5.098, 0.0], [-9.436, 5.098, 0.0], [-4.447, -0.072, 41.891]], "species": ["Sn", "Hf", "Hf", "Sn", "Hf", "Sn", "Sn", "Sn", "Sn", "Ga", "Hf", "Hf", "Hf", "Hf", "Hf", "N", "Ga", "Ga", "N", "N", "N", "Ga", "Al", "N", "Al", "Al", "Al", "N", "N", "N", "N", "N", "N", "N", "Ga", "Ga", "Ga", "Ga", "Al", "N", "Al", "N", "Al", "N", "Al", "N", "Ga", "N", "Ga", "N", "Ga", "N", "Ga", "N", "Al", "N", "Al", "N", "Al", "N", "Al", "N", "Ga", "N", "Ga", "N", "Ga", "N", "Ga", "N", "Al", "N", "Al", "N", "Al", "N", "Al", "N", "Ga", "N", "Ga", "N", "Ga", "N", "Ga", "N", "Al", "N", "Al", "N", "Al", "N", "Al", "N", "Ga", "N", "Ga", "N", "Ga", "N", "Ga", "N", "Al", "N", "Al", "N", "Al", "N", "Al", "N", "Ga", "N", "Ga", "N", "Ga", "N", "Ga", "N", "Al", "Al", "Al", "Al", "N", "N", "N", "N", "N", "Ga", "N", "Ga", "Ga", "N", "N", "Ga", "Al", "Al", "N", "N", "Al", "N", "Al", "N", "N", "N", "N", "Ga", "Ga", "N", "Hf", "Ga", "Hf", "Hf", "Hf", "Sn", "Sn", "Sn", "Hf", "Sn", "Sn", "Hf", "Sn", "Hf", "Sn", "Hf", "Hf", "Sn", "Sn", "Sn", "Sn", "Hf", "Hf", "Hf", "Hf", "Sn", "Sn", "Sn", "Sn", "Hf", "Hf", "Hf", "Hf", "Sn", "Sn", "Sn", "Sn", "Hf", "Hf"], "cartesian_positions_angstrom": [[-4.301, 8.531, -15.598], [-5.282, 5.569, -15.046], [-0.702, 2.771, -15.164], [0.095, 5.899, -15.256], [2.29, 4.173, -14.541], [-7.985, 6.141, -14.053], [-1.92, 7.902, -13.782], [-2.606, 4.574, -13.979], [-5.328, 7.7, -12.993], [0.535, 3.226, -12.554], [-0.071, 5.787, -11.919], [-6.287, 4.822, -11.74], [-0.036, 0.204, -11.658], [-3.211, 6.118, -11.587], [-1.499, 3.06, -10.687], [-4.716, 5.226, -10.493], [-4.388, 3.025, -10.577], [-7.624, 7.636, -10.489], [-7.806, 5.342, -10.404], [1.51, 5.93, -10.51], [-1.575, 5.287, -10.542], [-4.943, 8.034, -10.367], [1.555, 5.162, -8.691], [1.558, 3.232, -8.674], [-4.729, 5.051, -8.582], [-7.859, 5.077, -8.528], [-1.569, 5.138, -8.613], [-4.698, 3.174, -8.592], [-1.554, 3.235, -8.635], [-4.738, 8.298, -8.495], [-0.019, 0.596, -7.743], [-3.15, 5.667, -7.74], [-6.288, 5.683, -7.709], [0.009, 5.688, -7.745], [-3.127, 7.616, -7.714], [0.013, 2.554, -7.725], [-6.33, 7.64, -7.674], [-3.134, 2.542, -7.71], [-3.144, 5.102, -5.887], [-3.139, 3.21, -5.912], [0.004, 5.106, -5.897], [0.002, 3.212, -5.924], [-6.287, 5.095, -5.873], [-3.142, 8.302, -5.91], [-0.009, 0.016, -5.89], [-6.302, 8.321, -5.894], [-4.718, 2.55, -4.994], [-1.573, 5.681, -4.994], [-1.573, 2.55, -4.994], [1.573, 5.681, -4.994], [-4.718, 7.647, -4.994], [-4.718, 5.681, -4.994], [1.573, 2.55, -4.994], [-7.864, 5.681, -4.994], [-1.573, 5.109, -3.178], [-1.573, 3.217, -3.178], [1.573, 5.109, -3.178], [1.573, 3.217, -3.178], [-4.718, 5.109, -3.178], [-4.718, 3.217, -3.178], [-7.864, 5.109, -3.178], [-4.718, 8.314, -3.178], [-3.145, 2.55, -2.27], [0.0, 5.681, -2.27], [0.0, 2.55, -2.27], [0.0, 0.584, -2.27], [-3.145, 7.647, -2.27], [-3.145, 5.681, -2.27], [-6.291, 7.647, -2.27], [-6.291, 5.681, -2.27], [0.0, 5.109, -0.454], [0.0, 3.217, -0.454], [0.0, 0.012, -0.454], [-6.291, 8.314, -0.454], [-3.145, 5.109, -0.454], [-3.145, 3.217, -0.454], [-6.291, 5.109, -0.454], [-3.145, 8.314, -0.454], [-1.573, 2.55, 0.454], [1.573, 5.681, 0.454], [1.573, 2.55, 0.454], [-7.864, 5.681, 0.454], [-4.718, 2.55, 0.454], [-1.573, 5.681, 0.454], [-4.718, 7.647, 0.454], [-4.718, 5.681, 0.454], [1.573, 5.109, 2.27], [1.573, 3.217, 2.27], [-7.864, 5.109, 2.27], [-4.718, 8.314, 2.27], [-1.573, 5.109, 2.27], [-1.573, 3.217, 2.27], [-4.718, 5.109, 2.27], [-4.718, 3.217, 2.27], [0.0, 2.55, 3.178], [0.0, 0.584, 3.178], [-6.291, 7.647, 3.178], [-6.291, 5.681, 3.178], [-3.145, 2.55, 3.178], [0.0, 5.681, 3.178], [-3.145, 7.647, 3.178], [-3.145, 5.681, 3.178], [0.0, 0.012, 4.994], [-6.291, 8.314, 4.994], [-6.291, 5.109, 4.994], [-3.145, 8.314, 4.994], [0.0, 5.109, 4.994], [0.0, 3.217, 4.994], [-3.145, 5.109, 4.994], [-3.145, 3.217, 4.994], [1.567, 2.561, 5.881], [-7.868, 5.695, 5.882], [-4.711, 7.642, 5.874], [-4.706, 5.681, 5.897], [-1.579, 2.558, 5.902], [1.567, 5.689, 5.923], [-4.714, 2.545, 5.896], [-1.573, 5.677, 5.935], [-7.869, 5.104, 7.652], [-4.683, 5.086, 7.678], [1.558, 5.13, 7.726], [-1.575, 5.106, 7.744], [-4.696, 8.309, 7.707], [1.556, 3.235, 7.724], [-4.716, 3.198, 7.746], [-1.597, 3.214, 7.756], [-6.276, 5.684, 8.499], [-6.284, 7.644, 8.537], [0.012, 0.612, 8.603], [-0.015, 2.566, 8.605], [-3.138, 7.599, 8.618], [-3.147, 5.649, 8.691], [-0.011, 5.687, 8.702], [-3.165, 2.563, 8.691], [-6.279, 5.041, 10.209], [-9.335, 5.146, 10.381], [-6.231, 8.369, 10.344], [-3.146, 8.27, 10.475], [-0.052, 5.152, 10.508], [-0.08, 3.235, 10.494], [-3.158, 5.115, 10.532], [-3.19, 3.214, 10.561], [-7.716, 5.739, 11.174], [-4.827, 5.637, 11.29], [1.64, 5.589, 11.364], [-4.729, 7.623, 11.331], [-1.625, 2.569, 11.466], [-1.597, 5.735, 11.506], [-7.812, 7.75, 11.482], [-4.778, 2.727, 11.653], [-6.12, 5.591, 12.966], [1.776, 5.329, 13.418], [-1.409, 5.723, 13.594], [-5.204, 8.669, 13.867], [-2.427, 2.918, 14.062], [0.952, 1.862, 14.257], [-5.329, 3.373, 15.03], [-4.231, 6.122, 15.116], [0.365, 4.2, 15.744], [-6.67, 7.608, 16.53], [-7.899, 4.867, 16.667], [-2.263, 4.758, 16.678], [-3.339, 1.977, 16.745], [-0.482, 2.452, 18.054], [-5.128, 5.111, 17.909], [1.772, 4.57, 18.423], [-2.98, 7.311, 18.05], [-7.349, 6.423, 19.393], [-2.737, 3.834, 19.425], [-0.557, 5.937, 19.487], [-5.16, 8.572, 19.452], [-0.529, 0.733, 20.907], [-5.321, 3.218, 20.805], [0.253, 3.614, 20.997], [-4.481, 6.153, 20.916], [-2.995, 1.909, 22.153], [-7.67, 4.472, 22.187], [-6.844, 7.528, 22.289], [-2.144, 5.007, 22.213], [-0.505, 2.677, 23.67], [-5.189, 5.3, 23.657], [2.094, 4.813, 23.896], [-2.764, 7.392, 23.805], [-7.62, 6.199, 24.825], [-3.042, 3.68, 24.667], [-0.502, 5.691, 24.976], [-5.079, 8.345, 25.275]]}, "structure_relaxed_in_r2scan": {"lattice_angstrom": [[3.145, 5.098, 0.0], [-9.436, 5.098, 0.0], [-4.48, -0.071, 41.862]], "species": ["Sn", "Hf", "Hf", "Sn", "Hf", "Sn", "Sn", "Sn", "Sn", "Ga", "Hf", "Hf", "Hf", "Hf", "Hf", "N", "Ga", "Ga", "N", "N", "N", "Ga", "Al", "N", "Al", "Al", "Al", "N", "N", "N", "N", "N", "N", "N", "Ga", "Ga", "Ga", "Ga", "Al", "N", "Al", "N", "Al", "N", "Al", "N", "Ga", "N", "Ga", "N", "Ga", "N", "Ga", "N", "Al", "N", "Al", "N", "Al", "N", "Al", "N", "Ga", "N", "Ga", "N", "Ga", "N", "Ga", "N", "Al", "N", "Al", "N", "Al", "N", "Al", "N", "Ga", "N", "Ga", "N", "Ga", "N", "Ga", "N", "Al", "N", "Al", "N", "Al", "N", "Al", "N", "Ga", "N", "Ga", "N", "Ga", "N", "Ga", "N", "Al", "N", "Al", "N", "Al", "N", "Al", "N", "Ga", "N", "Ga", "N", "Ga", "N", "Ga", "N", "Al", "Al", "Al", "Al", "N", "N", "N", "N", "N", "Ga", "N", "Ga", "Ga", "N", "N", "Ga", "Al", "Al", "N", "N", "Al", "N", "Al", "N", "N", "N", "N", "Ga", "Ga", "N", "Hf", "Ga", "Hf", "Hf", "Hf", "Sn", "Sn", "Sn", "Hf", "Sn", "Sn", "Hf", "Sn", "Hf", "Sn", "Hf", "Hf", "Sn", "Sn", "Sn", "Sn", "Hf", "Hf", "Hf", "Hf", "Sn", "Sn", "Sn", "Sn", "Hf", "Hf", "Hf", "Hf", "Sn", "Sn", "Sn", "Sn", "Hf", "Hf"], "cartesian_positions_angstrom": [[-4.36, 8.51, -15.618], [-5.225, 5.57, -14.998], [-0.636, 2.839, -15.117], [0.179, 5.939, -15.258], [2.272, 4.124, -14.462], [-7.957, 6.09, -14.031], [-1.994, 7.824, -13.816], [-2.673, 4.495, -13.888], [-5.301, 7.705, -12.967], [0.489, 3.105, -12.492], [-0.019, 5.713, -11.947], [-6.271, 4.795, -11.724], [-0.05, 0.294, -11.635], [-3.186, 6.156, -11.535], [-1.6, 3.099, -10.744], [-4.713, 5.233, -10.47], [-4.409, 3.038, -10.564], [-7.568, 7.631, -10.502], [-7.79, 5.389, -10.408], [1.486, 5.942, -10.484], [-1.579, 5.299, -10.525], [-4.925, 7.985, -10.335], [1.552, 5.16, -8.701], [1.571, 3.232, -8.662], [-4.728, 5.055, -8.582], [-7.858, 5.095, -8.545], [-1.568, 5.136, -8.622], [-4.701, 3.18, -8.566], [-1.556, 3.243, -8.644], [-4.735, 8.322, -8.466], [-0.02, 0.604, -7.736], [-3.149, 5.674, -7.724], [-6.288, 5.696, -7.695], [0.008, 5.689, -7.731], [-3.125, 7.622, -7.711], [0.004, 2.564, -7.752], [-6.332, 7.654, -7.672], [-3.119, 2.545, -7.727], [-3.143, 5.1, -5.9], [-3.137, 3.208, -5.898], [0.003, 5.105, -5.911], [0.002, 3.208, -5.914], [-6.289, 5.097, -5.886], [-3.142, 8.304, -5.889], [-0.01, 0.022, -5.907], [-6.301, 8.324, -5.874], [-4.718, 2.55, -4.994], [-1.573, 5.681, -4.994], [-1.573, 2.55, -4.994], [1.573, 5.681, -4.994], [-4.718, 7.647, -4.994], [-4.718, 5.681, -4.994], [1.573, 2.55, -4.994], [-7.864, 5.681, -4.994], [-1.573, 5.109, -3.178], [-1.573, 3.217, -3.178], [1.573, 5.109, -3.178], [1.573, 3.217, -3.178], [-4.718, 5.109, -3.178], [-4.718, 3.217, -3.178], [-7.864, 5.109, -3.178], [-4.718, 8.314, -3.178], [-3.145, 2.55, -2.27], [0.0, 5.681, -2.27], [0.0, 2.55, -2.27], [0.0, 0.584, -2.27], [-3.145, 7.647, -2.27], [-3.145, 5.681, -2.27], [-6.291, 7.647, -2.27], [-6.291, 5.681, -2.27], [0.0, 5.109, -0.454], [0.0, 3.217, -0.454], [0.0, 0.012, -0.454], [-6.291, 8.314, -0.454], [-3.145, 5.109, -0.454], [-3.145, 3.217, -0.454], [-6.291, 5.109, -0.454], [-3.145, 8.314, -0.454], [-1.573, 2.55, 0.454], [1.573, 5.681, 0.454], [1.573, 2.55, 0.454], [-7.864, 5.681, 0.454], [-4.718, 2.55, 0.454], [-1.573, 5.681, 0.454], [-4.718, 7.647, 0.454], [-4.718, 5.681, 0.454], [1.573, 5.109, 2.27], [1.573, 3.217, 2.27], [-7.864, 5.109, 2.27], [-4.718, 8.314, 2.27], [-1.573, 5.109, 2.27], [-1.573, 3.217, 2.27], [-4.718, 5.109, 2.27], [-4.718, 3.217, 2.27], [0.0, 2.55, 3.178], [0.0, 0.584, 3.178], [-6.291, 7.647, 3.178], [-6.291, 5.681, 3.178], [-3.145, 2.55, 3.178], [0.0, 5.681, 3.178], [-3.145, 7.647, 3.178], [-3.145, 5.681, 3.178], [0.0, 0.012, 4.994], [-6.291, 8.314, 4.994], [-6.291, 5.109, 4.994], [-3.145, 8.314, 4.994], [0.0, 5.109, 4.994], [0.0, 3.217, 4.994], [-3.145, 5.109, 4.994], [-3.145, 3.217, 4.994], [1.566, 2.562, 5.9], [-7.868, 5.697, 5.867], [-4.713, 7.643, 5.893], [-4.708, 5.683, 5.885], [-1.579, 2.558, 5.921], [1.568, 5.69, 5.905], [-4.716, 2.546, 5.916], [-1.574, 5.68, 5.916], [-7.879, 5.113, 7.657], [-4.693, 5.096, 7.688], [1.555, 5.135, 7.731], [-1.581, 5.109, 7.747], [-4.705, 8.314, 7.703], [1.55, 3.237, 7.717], [-4.727, 3.204, 7.742], [-1.602, 3.213, 7.753], [-6.289, 5.703, 8.483], [-6.294, 7.662, 8.572], [0.01, 0.616, 8.583], [-0.016, 2.569, 8.642], [-3.15, 7.61, 8.653], [-3.154, 5.661, 8.662], [-0.016, 5.693, 8.662], [-3.178, 2.565, 8.717], [-6.31, 5.066, 10.21], [-9.34, 5.169, 10.394], [-6.262, 8.385, 10.351], [-3.19, 8.292, 10.475], [-0.042, 5.148, 10.49], [-0.061, 3.229, 10.487], [-3.174, 5.118, 10.533], [-3.218, 3.222, 10.551], [-7.735, 5.772, 11.193], [-4.844, 5.652, 11.253], [1.628, 5.626, 11.296], [-4.767, 7.622, 11.378], [-1.634, 2.616, 11.482], [-1.593, 5.724, 11.434], [-7.796, 7.811, 11.581], [-4.822, 2.745, 11.702], [-6.194, 5.494, 12.918], [1.836, 5.385, 13.348], [-1.272, 5.667, 13.492], [-5.306, 8.574, 13.858], [-2.331, 2.94, 14.077], [0.933, 1.748, 14.433], [-5.364, 3.168, 14.85], [-4.323, 5.953, 15.041], [0.5, 4.313, 15.706], [-6.652, 7.604, 16.55], [-7.622, 4.681, 16.571], [-2.171, 4.886, 16.558], [-3.304, 2.133, 16.741], [-0.444, 2.549, 17.971], [-5.055, 5.153, 17.87], [1.937, 4.633, 18.373], [-2.872, 7.285, 18.077], [-7.379, 6.434, 19.297], [-2.683, 3.912, 19.35], [-0.41, 5.95, 19.41], [-5.093, 8.499, 19.4], [-0.422, 0.752, 20.89], [-5.215, 3.196, 20.771], [0.345, 3.66, 20.963], [-4.473, 6.181, 20.972], [-2.917, 1.865, 22.114], [-7.586, 4.422, 22.079], [-6.83, 7.519, 22.293], [-2.094, 5.003, 22.154], [-0.467, 2.646, 23.6], [-5.215, 5.234, 23.664], [2.097, 4.787, 23.881], [-2.777, 7.344, 23.8], [-7.663, 6.151, 24.766], [-2.994, 3.698, 24.64], [-0.507, 5.711, 24.975], [-5.091, 8.328, 25.265]]}}], "notes_on_the_results": {"notes": ["in all of its cells the two crystals have mixed, so the interface isn't abrupt: the barrier there is that of the mixed layer found, and not of the contact's own crystal and face, and the interface energy includes the heat of that reaction, as far as this thin cell and short search let it go", "the search could add or remove atoms at the chemical potentials given, as if from a reservoir, and the interface energy includes what that gained; had the two crystals been their only source, with pure elements left over or the alloy's proportions shifted, the same cells would give 0.56 J/m², or less if those elements reacted in turn"]}, "run_times": ["structure search with the learned potential PET-MAD, 3 runs (187 to 203 atoms): 753 to 1,031 s each on 16 vCPUs (AMD EPYC).", "r²SCAN relaxation in our DFT code, 3 runs (187 to 203 atoms): 331 to 604 s each on 16 vCPUs (Intel Xeon).", "r²SCAN single point in our DFT code (203 atoms): 3,647 s on 16 vCPUs (Intel Xeon).", "r²SCAN single point in our DFT code, 2 runs (187 to 189 atoms): 301 to 340 s each on 16 vCPUs (AMD EPYC, Intel Xeon)."]}